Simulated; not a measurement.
{"formula": "BaMn(CO3)F2", "space_group": "P6_3/m", "property": "band gap", "method": {"name": "HSE06, without phonons or spin–orbit coupling", "program": "dft", "known_error": "We have no test on such salts of divalent manganese, and in our tests on ten ionic halides without moments, to which it gave 4 to 6 eV, HSE06 was 1.1 to 2.6 eV narrower than the measured band gap."}, "notes": ["Whether the gap is direct is judged in the zone of the magnetic cell, which is twice as large as the crystal's primitive cell and folds its bands.", "Excitations within a partly filled d shell can absorb light far below this gap.", "The remaining notes are on the crystal's structure and ground state.", "r²SCAN+U can choose the wrong magnetic order, or give one to a crystal that really has none."], "values": {"band_gap_eV": 5.7, "gap_type": "indirect, but nearly direct", "least_direct_gap_eV": 5.72, "sizes_of_the_largest_moments_within_atomic_spheres_μB": {"Mn": 4.16}}, "structure": {"cell": {"a": 4.916, "c": 9.855}, "sites": [["Ba", "2b", 0, 0, 0], ["Mn", "2c", "1/3", "2/3", 0.25], ["C", "2d", "2/3", "1/3", 0.25], ["O", "6h", 0.373, 0.1278, 0.25], ["F", "4f", "1/3", "2/3", 0.042]], "relaxed_in": "r²SCAN+U (U = 1.7 eV on Mn)", "starting_structure": "a measured one from the Crystallography Open Database"}, "ground_state": {"method": "r²SCAN+U", "program": "dft", "energy_above_hull_meV_per_atom": 7, "band_gap_eV": 4.57, "magnetic_order": "antiferromagnetic"}, "run_times": {"this_property": ["HSE06 single point with band energies (32 atoms, 15 k-points, bands at 5 k-points, spin-polarised): 5.6 min on 16 vCPUs (AMD EPYC)."]}}